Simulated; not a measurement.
{"reaction": "[MoOCl₂(H₂O)₃] + e⁻ ⇌ [MoCl₂(OH)₂(H₂O)₂]⁻", "what": "Reduction of Mo(IV) with 2 × chloride, at a net charge of 0, to Mo(III), with no proton", "ligand": {"name": "chloride", "as_a_neutral_molecule": "HCl", "SMILES_without_its_movable_protons,_and_with_its_donors_numbered": "[Cl-:1]"}, "about": "An equilibrium in water at 25 °C and infinite dilution, of the sort that decides what wet etches, cleans and polishes dissolve and keep in solution. A complex here has one central atom, and is given in its lowest form found, with whatever number of bound waters that has. Ions and ligands are crossed to fill series, so many of these species would really precipitate, polymerise or react further, or form too slowly to be seen, and none of that is considered.", "series": ["Reduction of M(IV) with 2 × chloride, at a net charge of 0, to M(III), with no proton", "Reduction of Mo(IV) with 2 × L, at a net charge of 0, to Mo(III), with no proton", "Reduction of Mo(IV) with n × chloride, at a net charge of 0, to Mo(III), with no proton", "Reduction of Mo(IV) with 2 × chloride, at a net charge of q, to Mo(III), with no proton"], "method": {"solvent": "There are two models of the water, both inside a continuum. The fuller one gives each solute 12 explicit outer waters, beyond any that are bound to its centre. The other has no outer waters. The continuum has no hydrogen bonds, and hydrates small or highly charged ions too weakly, so without outer waters a reaction that neutralises charge is often too favourable by many powers of ten.", "structures": "The learned potential OrbMol-v2, with a cheap continuum and corrections from DFT, searched the number of bound waters, the donors, the protons' places, the shape and the conformation. The lowest forms were then relaxed in B3LYP-D4 by PySCF, in C-PCM water with SMD's radii, with def2-SVP on H to F, def2-TZVP on heavier atoms (less the main groups' f functions), and diffuse functions on N, chalcogens and halogens. They were ranked by their free energy in ωB97M-V, the main method, less 8 kJ/mol for each bound water, which is our estimate of its gain from outer waters. The lowest was given outer waters, as were any close second and any likely form with one or two more bound waters, which may last only among outer ones. The lowest of those was then taken, by that method and the potential's vibrations, or by DFT's own where those were in doubt. It's used in every method. The model with no outer waters uses the form from which that cluster was begun, which needn't be its own lowest. Except under its clusters, a species is described below as it is with no outer waters.", "outer_waters": "The learned potential searched about 250 arrangements of the outer waters on that form, and B3LYP-D4 relaxed the whole of the likeliest cluster in which the solute keeps its protons and ligands. Its vibrations are from one-sided differences of DFT's forces, less the potential's estimate of their anharmonic error. A solute X has the chemical potential of X(H₂O)₁₂, less that of (H₂O)₁₂ at a twelfth of the liquid's concentration. One minimum so stands for the liquid's many arrangements. Bound waters may come off as it relaxes, which leaves more than 12 outer ones, and those further ones are subtracted at water's own chemical potential. The solute's conformation isn't searched again among the waters, so it may keep an inner hydrogen bond that they would really open. A free ligand, or an ion with only water's ligands, usually has the mean of two or three independent searches. Any CCSD(T) value with outer waters is ωB97M-V's, plus what CCSD(T) changes in the reaction without them, in which each proton is for this counted as H₃O⁺ less H₂O. There is none if a species has another form among the waters.", "free_energies": "All methods share the terms for nuclear motion: a rigid rotor with B3LYP-D4's unscaled harmonic vibrations, from differences of its forces, with Grimme's free-rotor entropy for modes under about 100 cm⁻¹. Small imaginary wavenumbers, which waters' nearly free turns often give, count as real. The terms include the spin's multiplicity and the symmetry number, which for a complex and its clusters is that of its donors on the nearest ideal polyhedron, halved if it's chiral and its ligand isn't. A linear complex has the whole molecule's, if that is larger. Other forms, conformers and orbital degeneracy aren't counted. Solutes are at 1 mol/L, and water is the pure liquid.", "stand_ins": "So it searched again, with a closed-shell element standing in for the centre, for the outer waters of [MoOCl₂(H₂O)₃], and for the forms and outer waters of [MoCl₂(OH)₂(H₂O)₂]⁻. DFT relaxed both results with the real element, and the second was taken if it was clearly lower or a new form.", "energies": "Final energies are single points by PySCF, in the def2-TZVPD basis with density fitting, in SMD's continuum of water at 25 °C, with SMD18's radii for Br and I and at least 2 Å for each metal. Elements past Kr have def2's scalar-relativistic core potentials, and there is no other relativity, no spin–orbit coupling and no counterpoise correction. The second continuum is C-PCM, with 1.2 times the van der Waals radii (1.32 Å for H, and at least 2.4 Å for metals) and no surface tensions. The values in a vacuum are on the same structures. There most ions with two or more negative charges don't bind their last electrons, which only the basis holds in. Open shells are unrestricted. Several fillings of the centre's open shell were tried where its levels lie close.", "water": "With outer waters, a water molecule's chemical potential is the step from (H₂O)₁₂ to (H₂O)₁₃, by the means of about 16 searches of each. Without them, it's that of one molecule in the continuum, at 55.34 mol/L.", "protons": "With outer waters, the proton's chemical potential is calculated, as the step from (H₂O)₁₂ to H⁺(H₂O)₁₂. Without them it isn't calculated: its hydration free energy is −1112.5 kJ/mol, which Tissandier and colleagues derived from measurements (as given by Kelly, Cramer and Truhlar, J. Phys. Chem. B 111, 408).", "electrons": "The electron is at the standard hydrogen electrode, with H₂ gas at 1 bar calculated in the same method.", "properties": "Charges, spins and Wiberg's bond orders are of ωB97M-V's orbitals in SMD, in intrinsic atomic orbitals that are built on the free atoms' Hartree–Fock orbitals. The frontier levels are that calculation's too, where the lowest empty one is often a diffuse state, and the dipole is about the centre of mass.", "tests": "Of 464 species that were searched again with twice the starts, 13 came out over 14 kJ/mol lower with outer waters, which is 2.5 powers of ten in a constant, and 13 as much higher. The largest fall was 25 kJ/mol. Of 925 searches of outer waters on ions that had several, 1 ended over 25 kJ/mol above their middle one, or the lower of two. Such a stray is left out, but wouldn't be noticed in a complex with a ligand, which nearly always has only one. In 189 reactions with no outer waters, ωB97M-V/def2-QZVPPD was 2.9 kJ/mol from the main method on average (4.2% of their free energies' mean size). In 189 reactions with no outer waters, ωB97M-V by Psi4 was 0.9 kJ/mol from the main method on average (1.3% of their free energies' mean size).", "runs": "The runs below include those on rival forms, whose warnings needn't apply to the forms that are used."}, "results": [{"model": "with 12 outer waters", "equation": "[MoOCl₂(H₂O)₃] + e⁻ ⇌ [MoCl₂(OH)₂(H₂O)₂]⁻", "known_error": "Against 76 potentials that were measured, or follow from measured constants, ωB97M-V's values with 12 outer waters were 0.20 V off on average (34% of their mean size), with a mean error of +0.12. The other methods' average misses were: PBE0-D3(BJ) 0.19, r²SCAN-D4 0.31, CCSD(T) 0.08 (on 12). Between like-charged cases that differ only in the ion or the ligand, the 104 changes were off by 35% of their measured mean size, and 96% of the 83 of 0.2 V or more had the right sign. Within one oxidation state, the 46 changes were off by 14% of their measured mean size, and 100% of the 35 of 0.2 V or more had the right sign. The check of ωB97M-V, whose marks were 0.3 V, 50% and 85%, was passed. For the 5 with this case's charges, the mean error was +0.05, with a standard deviation of 0.33. For the 6 with this ligand, the mean error was +0.02, with a standard deviation of 0.19. Too few have this ion to give an error for those.", "scatter": "Independent searches of one solute's outer waters scatter by about 6 kJ/mol, which here is a standard deviation of about 0.08 in the value.", "standard potential against the hydrogen electrode, in V": {"ωB97M-V": -0.33, "PBE0-D3(BJ)": -0.15, "r²SCAN-D4": -0.24}, "agreement": "The 3 methods agree in sign, and span 0.18, or 55% of ωB97M-V's value. They share the structures and the model of the water, whose errors aren't in that spread."}, {"model": "with no outer waters", "equation": "[MoOCl₂(H₂O)₃] + e⁻ ⇌ [MoCl₂(OH)₂(H₂O)₂]⁻", "known_error": "Against 76 potentials that were measured, or follow from measured constants, ωB97M-V's values with no outer waters were 0.47 V off on average (83% of their mean size), with a mean error of +0.43. The other methods' average misses were: PBE0-D3(BJ) 0.36, r²SCAN-D4 0.27, LC-ωPBE-D3(BJ) 0.44, CCSD(T) 0.29 (on 12). Between like-charged cases that differ only in the ion or the ligand, the 104 changes were off by 29% of their measured mean size, and 99% of the 83 of 0.2 V or more had the right sign. Within one oxidation state, the 46 changes were off by 18% of their measured mean size, and 100% of the 35 of 0.2 V or more had the right sign. The check of ωB97M-V, whose marks were 0.3 V, 50% and 85%, was missed. For the 5 with this case's charges, the mean error was +0.32, with a standard deviation of 0.23. For the 6 with this ligand, the mean error was +0.51, with a standard deviation of 0.38. Too few have this ion to give an error for those.", "standard potential against the hydrogen electrode, in V": {"ωB97M-V": -0.34, "PBE0-D3(BJ)": -0.41, "r²SCAN-D4": -0.45, "LC-ωPBE-D3(BJ)": -0.28}, "agreement": "The 4 methods agree in sign, and span 0.17, or 50% of ωB97M-V's value. They share the structures and the model of the water, whose errors aren't in that spread.", "in_another_continuum": {"ωB97M-V in C-PCM": -0.39}}], "free_energy's_parts_kJ_per_mol, with H₂ as the reductant": {"ωB97M-V energy in a vacuum": 1409.1, "ωB97M-V SMD solvation": -226.1, "the protons' cited hydration": -1112.5, "B3LYP-D4 nuclear motion, with spin and symmetry": -37.6, "total with no outer waters": 32.9, "ωB97M-V change to the model with outer waters": -1.1, "total with 12 outer waters": 31.8}, "species": [{"species": "[MoOCl₂(H₂O)₃]", "spin": "singlet", "spins_tried": ["triplet", "singlet"], "coordination_number": 6, "shape": "distorted octahedral", "opposite_each_other": ["Cl and Cl", "H₂O and H₂O", "H₂O and O"], "bonds_to_the_centre": [{"donor": "Cl", "B3LYP-D4_lengths_Å": [2.454, 2.455], "ωB97M-V_bond_orders": [0.5, 0.5]}, {"donor": "O", "B3LYP-D4_lengths_Å": [1.676], "ωB97M-V_bond_orders": [2.01]}, {"donor": "H₂O", "B3LYP-D4_lengths_Å": [2.125, 2.128, 2.405], "ωB97M-V_bond_orders": [0.36, 0.35, 0.17]}], "ωB97M-V_charges_e": {"Mo": 1.27, "Cl, on average": -0.62, "O": -0.55, "H₂O, on average": 0.17}, "most_positive_proton": {"on": "O", "ωB97M-V_charge_e": 0.44, "B3LYP-D4_bond_length_Å": 0.973}, "ωB97M-V_levels_eV": {"highest filled": -7.676, "lowest empty": 0.523}, "ωB97M-V_dipole_D": 9.25, "ωB97M-V_SMD_solvation_energy_kJ_per_mol": -136.9, "B3LYP-D4_zero_point_energy_kJ_per_mol": 209.0, "symmetry_number": 2, "searched": {"relaxations by the learned potential": 264, "constitutions ranked by DFT": 21, "forms that DFT began to relax": 14}, "other_forms": [{"form": "[MoCl₂(OH)₂(H₂O)₂]", "spin": "triplet", "shape": "octahedral", "donors": {"Cl": 2, "OH": 2, "H₂O": 2}, "free_energy_above_it_with_no_outer_waters_kJ_per_mol": {"ωB97M-V": 4.7, "PBE0-D3(BJ)": -17.3, "r²SCAN-D4": -32.8, "LC-ωPBE-D3(BJ)": -14.1}}, {"form": "[MoOCl₂(H₂O)₂]", "spin": "singlet", "shape": "trigonal bipyramidal", "donors": {"Cl": 2, "O": 1, "H₂O": 2}, "free_energy_above_it_with_no_outer_waters_kJ_per_mol": {"ωB97M-V": 7.1, "PBE0-D3(BJ)": -0.3, "r²SCAN-D4": 3.9, "LC-ωPBE-D3(BJ)": 4.6}}], "B3LYP-D4_harmonic_wavenumbers_cm⁻¹": "80 97 111 127 146 151 172 205 212 221 228 268 281 293 305 321 331 356 416 423 540 656 709 991 1566 1580 1586 3710 3712 3748 3786 3786 3829", "B3LYP-D4_atoms_Å": "Mo 0.000 0.000 0.000; Cl 2.006 -0.986 -1.016; Cl -1.482 0.665 1.840; O -0.859 0.520 -1.341; O -0.796 -1.963 0.168; O 1.226 -0.745 1.930; O 1.128 1.769 0.356; H -0.272 -2.754 -0.048; H -1.413 -2.201 0.881; H 2.191 -0.809 1.839; H 1.063 -0.274 2.763; H 2.082 1.814 0.173; H 0.946 2.342 1.121", "forms_compared_with_outer_waters": {"about": "Each is from its own search, and as DFT left it. Their free energies are by ωB97M-V and the learned potential's vibrations, and are unsure by about 10 kJ/mol. ", "forms": [{"form": "[MoOCl₂(H₂O)₃]", "spin": "singlet", "shape": "octahedral", "donors": {"Cl": 2, "O": 1, "H₂O": 3}, "free_energy_kJ_per_mol": 0}, {"form": "[MoCl₂(OH)₂(H₂O)₂]", "spin": "triplet", "shape": "octahedral", "donors": {"Cl": 2, "OH": 2, "H₂O": 2}, "free_energy_kJ_per_mol": 14}]}, "its_clusters_with_outer_waters": [{"hydrogen_bonds_given_to_the_outer_waters": 6, "hydrogen_bonds_taken_from_them": 6, "ωB97M-V_charge_on_them_e": 0.26, "B3LYP-D4_bonds_to_the_centre_Å": {"Cl": [2.505, 2.513], "O": [1.68], "H₂O": [2.111, 2.118, 2.353]}, "ωB97M-V_chemical_potential_less_that_with_no_outer_waters_kJ_per_mol": -22.6}], "the_first_cluster's_B3LYP-D4_atoms_Å": "Mo 0.000 0.000 0.000; Cl 2.327 -0.794 -0.478; Cl -2.232 0.626 0.970; O -0.284 0.605 -1.541; O -0.745 -1.968 -0.244; O 0.456 -0.881 2.134; O 0.807 1.700 0.957; H -0.175 -2.780 -0.285; H -1.571 -2.227 0.256; H 0.408 -1.873 2.209; H -0.130 -0.553 2.864; H 1.720 1.756 1.344; H 0.217 2.290 1.514; O 2.304 2.593 4.913; H 2.812 2.020 5.507; H 2.641 2.386 4.009; O 3.115 1.912 2.351; H 3.328 0.958 2.493; H 3.912 2.312 1.970; O 0.563 -4.310 -0.118; H 1.556 -4.284 -0.123; H 0.293 -5.071 -0.653; O 3.207 -3.859 0.137; H 3.060 -2.921 -0.097; H 3.287 -3.849 1.118; O -1.920 -2.940 3.726; H -2.274 -3.589 4.352; H -1.043 -3.286 3.429; O -2.956 -2.496 1.180; H -3.190 -1.551 1.220; H -2.668 -2.710 2.098; O -0.425 2.247 4.899; H -0.662 1.310 4.750; H 0.561 2.279 4.944; O 0.433 -3.561 2.538; H 1.371 -3.685 2.810; H 0.366 -3.975 1.648; O -0.841 3.209 2.385; H -0.724 2.901 3.324; H -1.650 2.760 2.082; O 3.182 -0.820 2.605; H 2.195 -0.785 2.608; H 3.366 -0.912 1.651; O -1.423 -0.244 3.991; H -1.679 -1.194 4.069; H -1.994 0.108 3.284; O 3.166 -3.577 2.934; H 3.309 -2.603 2.981; H 3.736 -3.972 3.612"}, {"species": "[MoCl₂(OH)₂(H₂O)₂]⁻", "spin": "quartet", "spins_tried": ["quartet"], "ωB97M-V_⟨S²⟩": 3.761, "coordination_number": 6, "shape": "octahedral", "opposite_each_other": ["Cl and H₂O", "Cl and OH", "H₂O and OH"], "bonds_to_the_centre": [{"donor": "Cl", "B3LYP-D4_lengths_Å": [2.459, 2.517], "ωB97M-V_bond_orders": [0.55, 0.45]}, {"donor": "OH", "B3LYP-D4_lengths_Å": [2.045, 2.054], "ωB97M-V_bond_orders": [0.61, 0.57]}, {"donor": "H₂O", "B3LYP-D4_lengths_Å": [2.242, 2.272], "ωB97M-V_bond_orders": [0.26, 0.24]}], "ωB97M-V_charges_e": {"Mo": 1.28, "Cl, on average": -0.67, "OH, on average": -0.62, "H₂O, on average": 0.15}, "ωB97M-V_spin_on_the_centre": 2.8, "most_positive_proton": {"on": "O", "ωB97M-V_charge_e": 0.435, "B3LYP-D4_bond_length_Å": 0.972}, "ωB97M-V_levels_eV": {"highest filled": -7.276, "lowest empty": 0.607}, "ωB97M-V_dipole_D": 13.74, "ωB97M-V_SMD_solvation_energy_kJ_per_mol": -363.0, "B3LYP-D4_zero_point_energy_kJ_per_mol": 198.9, "symmetry_number": 0.5, "searched": {"relaxations by the learned potential": 264, "constitutions ranked by DFT": 15, "forms that DFT began to relax": 14}, "B3LYP-D4_harmonic_wavenumbers_cm⁻¹": "30 95 96 111 127 129 137 153 162 175 178 190 212 247 270 306 324 424 471 482 510 582 619 695 729 1576 1578 3729 3734 3787 3788 3803 3810", "B3LYP-D4_atoms_Å": "Mo 0.000 0.000 0.000; Cl -2.321 0.505 -0.635; Cl -0.445 -2.271 0.988; O 0.647 1.866 -0.562; O 0.504 -0.798 -1.815; O 2.121 -0.320 0.653; O -0.367 0.894 2.057; H -0.012 2.364 -1.067; H 0.051 1.762 2.185; H 0.194 -1.712 -1.902; H 2.229 -1.037 1.301; H -0.082 0.353 2.812; H 2.545 0.460 1.051", "its_clusters_with_outer_waters": [{"hydrogen_bonds_given_to_the_outer_waters": 5, "hydrogen_bonds_taken_from_them": 6, "ωB97M-V_charge_on_them_e": -0.17, "B3LYP-D4_bonds_to_the_centre_Å": {"Cl": [2.472, 2.496], "OH": [2.082, 2.089], "H₂O": [2.221, 2.223]}, "ωB97M-V_chemical_potential_less_that_with_no_outer_waters_kJ_per_mol": -30.7}], "the_first_cluster's_B3LYP-D4_atoms_Å": "Mo 0.000 0.000 0.000; Cl -2.446 -0.181 -0.308; Cl 0.276 -2.399 0.630; O -0.041 2.053 -0.383; O 0.399 -0.400 -2.003; O 2.184 0.245 0.340; O -0.270 0.522 2.142; H -0.504 2.383 -1.173; H -0.435 1.495 2.239; H -0.092 -1.153 -2.363; H 2.673 -0.159 -0.429; H 0.568 0.340 2.650; H 2.411 1.213 0.278; O 3.158 2.208 -2.762; H 2.249 2.100 -3.148; H 3.680 2.665 -3.438; O -0.647 3.208 1.869; H 0.161 3.690 2.142; H -0.428 2.876 0.942; O 2.979 2.473 4.102; H 2.686 3.136 3.430; H 3.942 2.573 4.152; O 0.641 1.649 -3.641; H -0.032 2.303 -3.356; H 0.501 0.856 -3.037; O 3.076 -0.571 -2.065; H 3.305 0.330 -2.375; H 2.086 -0.605 -2.178; O 2.166 0.017 3.170; H 2.507 0.885 3.502; H 2.448 -0.025 2.235; O 2.012 4.194 2.200; H 2.279 5.125 2.220; H 2.275 3.855 1.309; O -1.193 3.524 -2.647; H -2.090 3.595 -2.229; H -0.760 4.371 -2.462; O -3.301 2.583 1.067; H -2.483 2.936 1.472; H -3.040 1.697 0.735; O 2.401 2.887 -0.152; H 1.427 2.674 -0.322; H 2.818 2.839 -1.040; O -3.627 3.673 -1.435; H -3.943 4.585 -1.350; H -3.524 3.346 -0.505; O 0.437 0.952 -6.281; H 1.329 1.066 -6.640; H 0.516 1.209 -5.328"}], "run_times": ["a search by a learned potential (OrbMol-v2, with a cheap continuum), with single points and forces by B3LYP-D4 in C-PCM water in PySCF, 3 runs (16 atoms): 206 to 331 s each on 8 vCPUs (AMD EPYC).", "relaxation of the likeliest forms by B3LYP-D4 in C-PCM water, in PySCF, 4 runs (13 to 16 atoms): 215 to 445 s each on 8 vCPUs (AMD EPYC, Intel Xeon).", "a search by a learned potential (OrbMol-v2, with a cheap continuum), with single points by B3LYP-D4 in C-PCM water in PySCF (3 atoms): 18 s on 8 vCPUs (AMD EPYC).", "relaxation of the likeliest forms by B3LYP-D4 in C-PCM water, in PySCF (3 atoms): 17 s on 4 vCPUs (AMD EPYC).", "vibrations by B3LYP-D4 in C-PCM water, in PySCF, 3 runs (2 to 10 atoms): 5 to 244 s each on 4 vCPUs (AMD EPYC).", "def2-TZVPD single points in PySCF, in four functionals in SMD water, and in ωB97M-V also in C-PCM and a vacuum, 13 runs (2 to 13 atoms): 5 to 532 s each on 4 vCPUs (AMD EPYC, Intel Xeon).", "vibrations by B3LYP-D4 in C-PCM water, in PySCF, 3 runs (13 atoms): 198 to 246 s each on 16 vCPUs (AMD EPYC).", "a search of outer waters by a learned potential (OrbMol-v2, with a cheap continuum), 3 runs (49 atoms): 786 to 1,153 s each on 32 vCPUs (AMD EPYC, Intel Xeon).", "relaxation with outer waters by B3LYP-D4 in C-PCM water, in PySCF, 6 runs (49 atoms): 720 to 1,922 s each on 16 vCPUs (AMD EPYC, Intel Xeon).", "a search of outer waters by a learned potential (OrbMol-v2, with a cheap continuum), with a closed-shell stand-in for the centre, 3 runs (49 atoms): 927 to 1,366 s each on 32 vCPUs (AMD EPYC, Intel Xeon).", "def2-TZVPD single points in PySCF, in three functionals in SMD water, 3 runs (49 atoms): 1,136 to 1,618 s each on 16 vCPUs (AMD EPYC).", "vibrations with outer waters by B3LYP-D4 in C-PCM water, in PySCF, 5 runs (49 atoms): 1,198 to 1,991 s each on 32 vCPUs (AMD EPYC, Intel Xeon).", "a search by a learned potential (OrbMol-v2, with a cheap continuum and a closed-shell stand-in for the centre), with single points and forces by B3LYP-D4 in C-PCM water in PySCF (13 atoms): 281 s on 8 vCPUs (AMD EPYC).", "relaxation by B3LYP-D4 in C-PCM water, in PySCF (2 atoms): 17 s on 4 vCPUs (AMD EPYC)."]}